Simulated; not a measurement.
{"material": "amorphous SiO₂/largely crystalline HfO₂ with an oxide layer of Be", "family": "dipole layers between amorphous silica and largely crystalline hafnia", "design": {"dopant": "Be", "codopant": null, "share": 50}, "added_cations_1e14_per_cm2": {"Be": 7.26}, "method": "Learned potentials made this structure. NEP89 quenched the two films, and PET-MAD relaxed them, and then, with every mass set to 25 u, melted the middle of the stack at 5000 K, held it at 3200 K for 4.5 ps, cooled it to 1400 K in 9 ps and then to 100 K, and relaxed it. r²SCAN at 500 eV (PAW, Γ point, dipole correction) then relaxed it for up to 12 steps, towards 0.12 eV/Å. Atoms tagged 0 stayed where the potentials put them, and those tagged 2 moved as one body. The undoped stacks' and crystalline oxides' values were calculated beforehand in the DFT code, with the same PAW files. A threshold shift is the vacuum step of a blank, which is the same stack with a layer of HfO₂, less this stack's.", "check_against_measurements": "This method missed its check: for six elements, differences between mean shifts were 0.32 V off, where 0.25 was allowed and predicting no change gives 0.44. That supports a large change's direction, and not its size. The other quantities are unchecked. No measured shift was compared for Be.", "limits": "There is no silicon channel, gate metal or fixed charge, and the layer was put at the interface by hand. The potentials have no explicit long-range electrostatics. PET-MAD's energies favour large dipoles more than r²SCAN's do, so it probably exaggerates differences between layers. The slab's free faces can set its gap. The melt's height is fixed by an assumed volume for each oxide, which the added thickness mostly repeats.", "note": "This is one small glass. Its step scatters from glass to glass by 0.6 to 1.2 V, depending on the layer, so only the mean of many is a prediction. A state's shares are as the DFT code divides it among the atoms, and another division would give other shares.", "zero_of_the_shifts": "The blank only adds HfO₂ to HfO₂, which should shift nothing, yet its vacuum step lies 0.26 ± 0.05 V from that of the stack with no layer, for an unknown cause. So the zero of these shifts is unsure by about that much, and those from the blank were mostly more negative than the measured ones.", "threshold_shift_of_all_cells_V": {"mean": 0.151, "standard_error": 0.078, "cells": 127, "mean_from_the_stack_with_no_layer": 0.411}, "r2SCAN": {"vacuum_step_hafnia_less_silica_eV": -2.678, "slab_gap_eV": 3.61, "highest_filled_state_shares": {"O": 0.94, "Si": 0.04, "Hf": 0.0, "Be": 0.02}, "lowest_empty_state_shares": {"O": 0.41, "Si": 0.0, "Hf": 0.59, "Be": 0.0}, "threshold_shift_V": 1.053, "largest_force_left_eV_per_angstrom": 0.048, "dopants": {"Be": {"effective_coordination_number": 3.11, "oxygen_bond_angstrom": 1.57, "share_of_its_oxygens_on_Si": 0.57, "share_of_its_oxygens_on_Hf": 0.43}}, "Si_O_Si_bridges": 42, "oxygens_on_one_Si": 13, "O_O_bonds": 0}, "structure_from_the_learned_potentials": {"cell_angstrom": [10.5, 10.5, 28.0], "elements": "O Si O O O O O O O O O O O Si Si Si O O Si Si O O O O Si Si O Si Si O Si O Si O O O O Si O Si Si O O O Si O O O O O Si O O O O O O O Si O Si O Si O O Si Si Si Si O O O O Hf O O O Hf O O O Hf O O Hf O O Hf Hf O O Hf O O O O Hf O O O O Hf Hf O Hf O Hf Hf O Hf O O O Hf O O Hf O O Hf O O O Hf Hf O Hf O O O O Hf Hf O O Hf O O O O O Hf O O Be Be O Be O O Be O O O Be O O Be Be Be", "tags": "1001100011101111001100100000111001101100011111010110100111100001110011001211212221112211222111111221212222212112122211212211211122122112211122211111111111111111", "positions_angstrom": [[10.327, 7.032, 12.11], [8.002, 7.991, 6.235], [7.133, 3.147, 7.606], [7.849, 6.548, 9.658], [3.847, 2.388, 15.008], [8.863, 3.274, 5.699], [6.727, 7.056, 5.849], [1.797, 2.548, 8.685], [0.0, 4.4, 12.514], [3.781, 3.851, 10.311], [2.7, 5.963, 11.379], [3.029, 1.208, 6.771], [1.579, 5.905, 13.838], [0.094, 5.849, 13.154], [10.06, 2.998, 11.905], [3.182, 5.793, 13.272], [7.755, 9.486, 5.574], [6.931, 1.698, 5.35], [4.743, 3.499, 11.589], [4.246, 0.409, 12.004], [6.109, 5.636, 7.982], [7.339, 0.576, 7.71], [10.375, 3.252, 10.363], [2.779, 5.827, 8.587], [5.842, 5.8, 6.394], [6.678, 1.872, 8.477], [9.803, 2.257, 8.154], [6.895, 0.259, 6.151], [4.596, 9.067, 9.729], [3.619, 5.265, 14.895], [8.902, 4.634, 15.187], [10.271, 7.116, 8.367], [10.006, 3.238, 6.836], [3.398, 8.271, 10.41], [9.286, 0.798, 14.273], [5.298, 10.439, 6.153], [0.532, 1.782, 12.471], [9.075, 9.684, 14.449], [10.113, 4.796, 7.282], [2.876, 5.554, 6.987], [8.895, 7.682, 9.025], [7.162, 1.988, 9.963], [8.528, 2.526, 12.172], [7.793, 9.377, 15.405], [9.802, 8.54, 11.828], [0.536, 9.56, 12.055], [8.03, 8.326, 7.82], [5.043, 6.001, 10.245], [1.516, 6.285, 6.402], [9.122, 7.469, 17.054], [1.088, 0.485, 11.58], [4.183, 9.732, 8.319], [8.766, 8.981, 13.002], [0.881, 2.665, 6.186], [4.234, 6.1, 6.264], [9.27, 8.625, 10.3], [2.663, 0.403, 11.678], [5.079, 10.17, 10.835], [3.512, 5.439, 10.026], [3.01, 3.944, 6.794], [10.464, 6.344, 6.943], [6.355, 4.455, 5.579], [4.367, 0.51, 7.357], [9.172, 3.177, 14.505], [0.533, 0.735, 10.074], [6.245, 6.572, 9.313], [2.219, 2.569, 7.105], [7.271, 3.165, 5.994], [0.38, 2.151, 9.318], [5.856, 8.141, 9.287], [9.401, 7.14, 5.936], [5.075, 1.674, 8.259], [0.14, 9.984, 18.16], [9.185, 10.092, 22.222], [5.624, 7.164, 17.004], [3.876, 7.256, 18.94], [5.685, 8.628, 20.829], [0.538, 3.203, 17.315], [2.185, 0.851, 20.643], [2.186, 3.377, 20.831], [7.436, 0.886, 22.598], [7.273, 8.408, 17.067], [3.953, 4.27, 12.891], [0.534, 7.257, 18.843], [7.434, 7.51, 21.119], [3.933, 6.136, 22.59], [9.44, 5.884, 14.31], [3.921, 8.457, 17.307], [2.186, 10.094, 22.224], [3.936, 8.944, 22.65], [9.183, 0.846, 20.64], [5.343, 0.895, 14.997], [7.352, 1.973, 19.021], [9.688, 4.736, 16.65], [7.402, 7.232, 18.956], [7.579, 4.752, 18.549], [0.543, 8.397, 16.923], [3.935, 0.886, 22.594], [2.185, 8.627, 20.832], [5.361, 9.754, 16.63], [5.686, 6.103, 20.637], [2.129, 5.785, 18.563], [3.935, 2.261, 21.123], [9.185, 3.372, 20.834], [5.685, 4.845, 22.219], [7.432, 3.696, 22.649], [3.934, 7.512, 21.121], [7.246, 3.273, 17.173], [7.434, 8.944, 22.646], [5.675, 5.802, 18.557], [2.283, 1.869, 17.194], [0.436, 3.693, 22.649], [7.365, 4.58, 15.632], [5.686, 10.095, 22.222], [9.187, 8.623, 20.831], [0.432, 6.134, 22.599], [9.097, 0.793, 18.57], [5.407, 4.075, 17.471], [9.188, 6.096, 20.638], [2.1, 0.461, 18.501], [2.179, 6.1, 20.64], [3.936, 3.695, 22.649], [0.45, 1.9, 18.996], [9.232, 5.96, 18.484], [0.435, 7.506, 21.124], [3.809, 4.76, 19.038], [5.648, 0.616, 18.489], [2.049, 4.554, 16.883], [0.436, 8.943, 22.65], [7.434, 6.137, 22.59], [9.146, 2.17, 17.133], [2.185, 4.844, 22.222], [7.434, 2.259, 21.124], [0.391, 4.667, 18.833], [4.15, 2.06, 18.979], [0.436, 2.258, 21.123], [5.685, 3.378, 20.828], [2.284, 7.019, 16.722], [7.5, 9.978, 18.318], [3.934, 9.953, 18.76], [5.688, 0.852, 20.642], [9.185, 4.843, 22.223], [0.433, 0.884, 22.594], [2.265, 9.568, 16.924], [8.203, 2.038, 13.721], [4.005, 3.828, 14.436], [6.276, 3.884, 11.588], [4.284, 3.472, 18.35], [6.772, 1.755, 14.17], [4.635, 1.964, 11.999], [10.248, 2.008, 14.6], [0.981, 2.488, 15.321], [4.537, 10.368, 13.502], [10.399, 9.073, 15.196], [2.44, 2.185, 15.674], [6.017, 1.684, 16.842], [3.802, 7.255, 13.093], [7.287, 2.822, 11.187], [3.329, 7.448, 11.641], [2.474, 5.627, 15.848]]}, "structure_after_r2SCAN": {"cell_angstrom": [10.5, 10.5, 28.0], "elements": "O Si O O O O O O O O O O O Si Si Si O O Si Si O O O O Si Si O Si Si O Si O Si O O O O Si O Si Si O O O Si O O O O O Si O O O O O O O Si O Si O Si O O Si Si Si Si O O O O Hf O O O Hf O O O Hf O O Hf O O Hf Hf O O Hf O O O O Hf O O O O Hf Hf O Hf O Hf Hf O Hf O O O Hf O O Hf O O Hf O O O Hf Hf O Hf O O O O Hf Hf O O Hf O O O O O Hf O O Be Be O Be O O Be O O O Be O O Be Be Be", "tags": "1001100011101111001100100000111001101100011111010110100111100001110011001211212221112211222111111221212222212112122211212211211122122112211122211111111111111111", "positions_angstrom": [[10.392, 7.163, 12.168], [8.002, 7.991, 6.235], [7.133, 3.147, 7.606], [7.842, 6.559, 9.669], [3.838, 2.439, 14.992], [8.863, 3.274, 5.699], [6.727, 7.056, 5.849], [1.797, 2.548, 8.685], [0.03, 4.532, 12.458], [3.73, 3.853, 10.321], [2.684, 5.97, 11.389], [3.029, 1.208, 6.771], [1.577, 5.956, 13.903], [0.096, 5.945, 13.171], [10.041, 3.142, 11.866], [3.2, 5.827, 13.247], [7.755, 9.486, 5.574], [6.931, 1.698, 5.35], [4.712, 3.51, 11.58], [4.19, 0.429, 12.02], [6.109, 5.636, 7.982], [7.339, 0.576, 7.71], [10.417, 3.346, 10.337], [2.779, 5.827, 8.587], [5.842, 5.8, 6.394], [6.678, 1.872, 8.477], [9.803, 2.257, 8.154], [6.895, 0.259, 6.151], [4.57, 9.072, 9.73], [3.602, 5.324, 14.88], [8.828, 4.651, 15.082], [10.271, 7.116, 8.367], [10.006, 3.238, 6.836], [3.35, 8.281, 10.379], [9.242, 0.845, 14.146], [5.298, 10.439, 6.153], [0.484, 1.919, 12.535], [8.974, 9.755, 14.382], [10.113, 4.796, 7.282], [2.876, 5.554, 6.987], [8.895, 7.682, 9.025], [7.15, 1.973, 9.968], [8.518, 2.65, 12.108], [7.688, 9.511, 15.357], [9.748, 8.613, 11.837], [0.403, 9.702, 12.138], [8.03, 8.326, 7.82], [5.022, 5.997, 10.238], [1.516, 6.285, 6.402], [9.018, 7.529, 16.982], [1.024, 0.582, 11.644], [4.183, 9.732, 8.319], [8.643, 8.987, 12.971], [0.881, 2.665, 6.186], [4.234, 6.1, 6.264], [9.267, 8.637, 10.298], [2.591, 0.444, 11.768], [5.003, 10.189, 10.844], [3.494, 5.442, 10.022], [3.01, 3.944, 6.794], [10.464, 6.344, 6.943], [6.355, 4.455, 5.579], [4.367, 0.51, 7.357], [9.215, 3.229, 14.401], [0.486, 0.821, 10.143], [6.236, 6.576, 9.314], [2.219, 2.569, 7.105], [7.271, 3.165, 5.994], [0.375, 2.2, 9.318], [5.843, 8.146, 9.327], [9.401, 7.14, 5.936], [5.075, 1.674, 8.259], [0.043, 10.042, 18.104], [9.087, 10.135, 22.134], [5.527, 7.23, 16.936], [3.769, 7.314, 18.86], [5.587, 8.672, 20.741], [0.432, 3.236, 17.192], [2.087, 0.895, 20.554], [2.088, 3.42, 20.742], [7.338, 0.929, 22.51], [7.172, 8.479, 16.996], [3.969, 4.311, 12.889], [0.433, 7.313, 18.759], [7.336, 7.553, 21.031], [3.836, 6.18, 22.502], [9.413, 5.937, 14.288], [3.816, 8.533, 17.246], [2.088, 10.137, 22.136], [3.838, 8.987, 22.562], [9.085, 0.889, 20.551], [5.356, 0.944, 14.942], [7.271, 2.038, 18.944], [9.518, 4.75, 16.592], [7.29, 7.291, 18.876], [7.472, 4.827, 18.452], [0.446, 8.473, 16.858], [3.838, 0.929, 22.506], [2.088, 8.67, 20.743], [5.288, 9.813, 16.597], [5.588, 6.146, 20.549], [2.01, 5.836, 18.432], [3.837, 2.304, 21.035], [9.087, 3.415, 20.746], [5.588, 4.889, 22.131], [7.334, 3.739, 22.561], [3.836, 7.556, 21.032], [7.187, 3.338, 17.076], [7.336, 8.987, 22.557], [5.566, 5.857, 18.46], [2.243, 1.99, 17.173], [0.339, 3.736, 22.561], [7.274, 4.553, 15.461], [5.588, 10.138, 22.134], [9.089, 8.666, 20.743], [0.335, 6.177, 22.511], [8.998, 0.845, 18.488], [5.337, 4.123, 17.384], [9.091, 6.139, 20.55], [2.001, 0.533, 18.421], [2.082, 6.144, 20.552], [3.838, 3.739, 22.56], [0.349, 1.96, 18.906], [9.135, 6.009, 18.392], [0.337, 7.55, 21.036], [3.676, 4.804, 18.884], [5.562, 0.675, 18.417], [1.841, 4.666, 16.707], [0.338, 8.986, 22.562], [7.337, 6.18, 22.502], [9.054, 2.199, 17.038], [2.087, 4.888, 22.134], [7.336, 2.302, 21.036], [0.294, 4.712, 18.738], [4.1, 2.128, 18.903], [0.338, 2.301, 21.035], [5.587, 3.421, 20.74], [2.174, 7.113, 16.62], [7.415, 10.028, 18.261], [3.835, 10.018, 18.697], [5.59, 0.895, 20.554], [9.088, 4.887, 22.134], [0.335, 0.927, 22.506], [2.163, 9.658, 16.868], [8.201, 2.097, 13.658], [4.004, 3.884, 14.44], [6.238, 3.902, 11.542], [4.191, 3.518, 18.229], [6.762, 1.826, 14.102], [4.586, 1.983, 12.018], [10.337, 2.023, 14.323], [0.969, 2.439, 15.242], [4.505, 10.379, 13.508], [10.285, 9.136, 15.143], [2.426, 2.236, 15.638], [5.976, 1.735, 16.777], [3.782, 7.303, 13.052], [7.262, 2.861, 11.146], [3.289, 7.47, 11.609], [2.301, 5.726, 15.646]]}, "run_times": ["melt and quench of 2 cells with the learned potential PET-MAD, 64 runs (160 atoms): 2,552 to 5,423 s each on 4 vCPUs (AMD EPYC, Intel Xeon).", "r²SCAN relaxation, 127 runs (160 atoms): 100 to 763 s each on 16 vCPUs (AMD EPYC, Intel Xeon).", "HSE06 single point, 4 runs (160 atoms): 381 to 795 s each on 16 vCPUs (AMD EPYC, Intel Xeon)."]}